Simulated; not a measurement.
{"formula": "RbTlCoBr4", "space_group": "P2_1/m", "property": "Bader charges", "method": {"name": "r²SCAN+U+rVV10 (U = 2.3 eV on Co), with Bader's analysis of the density", "program": "our DFT code", "known_error": "In our tests on over 100 crystals, our DFT code's and VASP's mean charges of an element differed by 0.01 e in the median, and by about 0.3 e at most, in perchlorates, where our DFT code's match a calculation with all the electrons."}, "notes": ["Sites are numbered by element in the order of the structure's list, and are given only where an element's atoms differ by 0.05 e or more.", "A Bader charge is not an oxidation state: in a salt it's usually smaller, and in an alloy it also counts how the atoms share the space.", "Our own script averages the atoms' charges, and gives any maximum of the density on a bond between two like atoms of a non-metal or metalloid to those atoms.", "The values leave out spin–orbit coupling.", "The remaining notes are on the crystal's structure and ground state.", "In our tests on five chlorides and bromides, the gap in r²SCAN with a U was up to 1.5 eV too narrow.", "r²SCAN+U+rVV10 can choose the wrong magnetic order, or give one to a crystal that really has none."], "values": {"mean_charges_e": {"Rb": 0.85, "Tl": 0.73, "Co": 1.05, "Br": -0.66}, "charges_of_unlike_sites_e": {"Br1": -0.65, "Br2": -0.69, "Br3": -0.64}, "mean_basin_volumes_Å3": {"Rb": 27.9, "Tl": 33.1, "Co": 13.6, "Br": 38.8}}, "structure": {"cell": {"a": 7.079, "b": 7.313, "c": 9.435, "beta": 109.57}, "sites": [["Rb", "2e", 0.1992, 0.25, 0.035], ["Tl", "2e", 0.2938, 0.25, 0.5829], ["Co", "2e", 0.7995, 0.25, 0.2226], ["Br", "2e", 0.5746, 0.25, 0.3641], ["Br", "2e", 0.6417, 0.25, 0.951], ["Br", "4f", 0.0255, -0.0059, 0.291]], "relaxed_in": "r²SCAN+U+rVV10 (U = 2.3 eV on Co)", "starting_structure": "a calculated one from the Alexandria database"}, "ground_state": {"method": "r²SCAN+U+rVV10", "program": "our DFT code", "energy_above_hull_meV_per_atom": 8, "magnetic_order": "antiferromagnetic"}, "run_times": {"this_property": ["Our DFT code, r²SCAN+U+rVV10 single point with Bader charges (28 atoms, 54 k-points, spin-polarised): 3.4 min on 16 vCPUs (Intel Xeon)."]}}